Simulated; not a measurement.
{"formula": "CdZnSe2", "space_group": "Cm", "property": "point defect", "of": {"defect": "In on Cd's site", "site": ["Cd", "2a", 0, 0, 0]}, "method": {"name": "r²SCAN+rVV10 supercell at one k-point, searched from several starting structures in PBEsol, corrected for its size, and set against HSE06's band edges", "program": "VASP 6.6.1, with our DFT code for the band edges and the permittivity, and pydefect 0.10.1 for the correction", "known_error": "Twenty donors' levels were 0.15 eV from measured ones on average, but the seven deeper than 0.1 eV were 0.4 off and the worst 1.4; formation energies were 0.5 eV off for Schottky and Frenkel pairs, nearly all in halides, and a like calculation of neutral oxygen vacancies was 0.8 eV off."}, "notes": ["Charges from +1 to −1 were calculated, in a supercell of 48 atoms whose images lie 11.0 Å apart. There, at one mean-value k-point, away from Γ, VASP relaxed eleven defect structures with PBEsol, and then, with r²SCAN+rVV10, the best at each charge that the defect held. A relaxation stops, often at its first step in the second functional, once it is predicted to gain under 4 meV more in the first or 8 meV in the second, and that gain is counted. One that runs out of steps may have up to 50 meV left. The size correction (after Kumagai and Oba) uses a static permittivity of 9.7 to 9.8 by axis. Of two sites it is on the one that is lowest at a charge of +1, by 0.00 eV in PBEsol. Its other charges were started only there, and on another site its levels may differ.", "Only the nearest neighbours are listed, so longer bonds may be left out.", "The remaining notes are on the crystal's structure and ground state.", "The gap in r²SCAN+rVV10 is typically 20 to 30% too narrow, by our tests."], "values": {"host_band_gap_eV": 1.85, "stable_charges": [1, 0], "transition_levels": [{"charges": "+1/0", "above_valence_band_eV": 1.83, "below_conduction_band_eV": 0.02, "kind": "shallow donor"}], "formation_energy_with_fermi_level_at_valence_band_top_eV": {"+1": -1.15, "0": 0.68, "-1": 3.3}, "formation_energy_with_fermi_level_in_mid_gap_eV": -0.23, "growth_for_these_energies": {"favours_the_defect": "most", "chemical_potentials_from_elements_at_0_K_eV": {"In": 0.0, "Cd": -0.14}, "in_equilibrium_with": ["the phases into which the crystal would decompose, in its place", "solid ZnSe from the Materials Project", "solid InSe from the Materials Project"]}}, "structure": {"cell": {"a": 13.726, "b": 4.123, "c": 7.23, "beta": 99.62}, "sites": [["Cd", "2a", 0, 0, 0], ["Cd", "2a", 0.2438, 0, 0.7335], ["Zn", "2a", 0.4926, 0, 0.484], ["Zn", "2a", 0.7485, 0, 0.2447], ["Se", "2a", 0.1949, 0, 0.0709], ["Se", "2a", 0.4381, 0, 0.7878], ["Se", "2a", 0.6731, 0, 0.5285], ["Se", "2a", 0.9295, 0, 0.3179]], "relaxed_in": "r²SCAN+rVV10", "starting_structure": "a calculated one from the Alexandria database"}, "ground_state": {"method": "r²SCAN+rVV10", "program": "our DFT code", "energy_above_hull_meV_per_atom": 10, "magnetic_order": "none"}, "notes_on_the_results": {"notes": ["Aligned by the mean electrostatic potential, HSE06's valence-band top lies 0.29 eV below r²SCAN+rVV10's, and its conduction-band bottom 0.25 eV above r²SCAN+rVV10's, whose gap is 1.30 eV with the supercell's settings. Unless it is said below, a deep level stays put while those edges move, so its depth changes by that edge's shift.", "The level (+1/0) is shallow: no deeper state of its electron was found by a search that began in PBEsol, and a hydrogen-like model with a calculated band mass of 0.12 free-electron masses binds it by roughly 0.017 eV. No negative state was found to be stable in the gap (though the crossing (+1/−1) lies only 0.38 eV inside the conduction band).", "At a charge of +1, it has 4 Se at 2.57 to 2.60 Å, where Cd had 4 Se at 2.63 Å.", "At a charge of −1 it or the atoms near it can rearrange, but the best such structure that was found misses being stable by 0.77 eV where it comes nearest: it has 4 Se at 2.82 to 3.04 Å, 1 Cd at 3.32 Å and 1 Zn at 3.42 Å, where Cd had 4 Se at 2.63 Å, and lies 0.9 Å off the site.", "These energies put the crystal 10 meV per atom above its competing phases of other formulas, which is within the functional's error, so it is taken as level with them, which narrows the chemical potentials' range or fixes them.", "With the Fermi level less than 1.15 eV above the valence-band top its energy is below zero, so it would form until it had pushed the Fermi level back.", "The remaining notes are on the crystal's structure and ground state.", "Another structure of this formula, one built by analogy in space group I-42d, lies 5 meV per atom below the crystal."]}, "run_times": {"this_property": ["Our DFT code, r²SCAN single point, 2 runs (8 atoms): 9 s (48 k-points) and 24 s (200 k-points) on 4 vCPUs (AMD EPYC).", "Our DFT code, r²SCAN single point with band energies, 3 runs (8 atoms): from 8 s (48 k-points, bands at 5 k-points) to 26 s (48 k-points, bands at 108 k-points) on 4 vCPUs (AMD EPYC), summing to 51 s.", "Our DFT code, HSE06 single point (8 atoms, 80 k-points): 1.8 min on 16 vCPUs (AMD EPYC).", "Our DFT code, r²SCAN DFPT Γ-point phonons, permittivity and Born charges with their ground state (8 atoms, 128 k-points, 363-point k-mesh for the density and further k-points of its own for the field's response): 2.2 min on 16 vCPUs (AMD EPYC).", "pydefect, finite-size charge corrections, 16 runs: 2 to 3 s each on 4 vCPUs, summing to 34 s.", "Its runs, timed or not, include those on the perfect crystal, and any on an element, but not those behind its hull of competing phases."]}}